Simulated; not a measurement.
{"formula": "La5PTe4", "space_group": "I4/mmm", "property": "Bader charges", "method": {"name": "r²SCAN+rVV10, with Bader's analysis of the density", "program": "our DFT code", "known_error": "In our tests on over 100 crystals, our DFT code's and VASP's mean charges of an element differed by 0.01 e in the median, and by about 0.3 e at most, in perchlorates, where our DFT code's match a calculation with all the electrons."}, "notes": ["Sites are numbered by element in the order of the structure's list, and are given only where an element's atoms differ by 0.05 e or more.", "A Bader charge is not an oxidation state: in a salt it's usually smaller, and in an alloy it also counts how the atoms share the space.", "Our own script averages the atoms' charges, and gives any maximum of the density on a bond between two like atoms of a non-metal or metalloid to those atoms.", "Electrons between the atoms, as in an electride, count as an atom's unless the density has a maximum there.", "The values leave out spin–orbit coupling."], "values": {"mean_charges_e": {"La": 1.53, "P": -1.88, "Te": -1.44}, "charges_of_unlike_sites_e": {"La1": 1.6, "La2": 1.48, "La3": 1.54, "Te1": -1.41, "Te2": -1.46}, "mean_basin_volumes_Å3": {"La": 24.4, "P": 36.1, "Te": 41.7}}, "structure": {"cell": {"a": 4.502, "c": 32.069}, "sites": [["La", "2a", 0, 0, 0], ["La", "4e", 0, 0, 0.204], ["La", "4e", 0, 0, 0.4098], ["P", "2b", 0, 0, 0.5], ["Te", "4e", 0, 0, 0.101], ["Te", "4e", 0, 0, 0.3052]], "relaxed_in": "r²SCAN+rVV10", "starting_structure": "a calculated one from the Alexandria database"}, "ground_state": {"method": "r²SCAN+rVV10", "program": "our DFT code", "energy_above_hull_meV_per_atom": 36, "magnetic_order": "none"}, "run_times": {"this_property": ["Our DFT code, r²SCAN+rVV10 single point with Bader charges (10 atoms, 256 k-points): 45 s on 4 vCPUs (AMD EPYC)."]}}